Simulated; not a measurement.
{"material": "amorphous Y₂O₃ on GaP", "family": "amorphous insulators on silicon, germanium and other cubic channels", "design": {"channel": "GaP", "host": "Y", "guest": null, "share": 0.2, "nitrogen": 0}, "what": "one periodic stack of amorphous Y₂O₃ and GaP(001), with two interfaces", "formula": "Ga48Y46O81P40", "method": "A stack is periodic, with two abrupt interfaces on GaP(001), and has no native oxide, interlayer, hydrogen or fixed charge. Both of the channel's faces end in Ga. The insulator has just enough extra anions to take the electrons of the faces' cut bonds. The insulator was melted and quenched between the faces by the learned potential PET-MAD, with every mass set to 25 u, under restraints that keep the channel whole, its back bonds free of anions, the anions apart and the film unpolarised. Then r²SCAN relaxed it for up to about eight steps at one k-point, with the channel's inner planes held, and lined up the two sides by the potentials at their atoms. The insulator's edges are medians over 6 cells of the glass alone, which PET-MAD quenched and r²SCAN relaxed. They are from PBE0 with 1/ε∞ of exact exchange, in one snapshot of PET-MAD's zero-point and 300 K vibrations. The channel's edges are HSE06's at r²SCAN's lattice, with the valence edge raised as spin–orbit coupling raises r²SCAN's. The code is our DFT code, but for the channel's lattice and spin–orbit shift and the glass's ε∞, which are VASP's.", "check_against_measurements": {"summary": "This method failed its check, against internal photoemission from one group on 12 channels and photoemission from seven groups on silicon. Between channels, a change in the insulator's conduction edge over the channel's valence edge was 0.68 eV off (root mean square), where 0.5 was allowed and predicting no change gives 0.70. A change of insulator was 0.69 eV off for electrons, against 0.64, and 0.87 for holes, against 0.92. Without silica, both were about twice as far off as predicting no change. Against internal photoemission, the conduction edges of insulators other than silica lay 0.5 eV too low on silicon, on average, and 0.5 eV too high on germanium. Barriers for holes were 0.7 eV too high on average, and Al₂O₃'s and HfO₂'s on silicon 0.9 to 2.3 eV too high. Nine of the alloy channels weren't compared, SiGe among them. The channel's gap, which the barrier for electrons subtracts, is unchecked, as are the density, the permittivity and the bonds.", "properties": {}}, "caveats": ["The potential feels no long-range field, and it sets where the ions near the interface end up, and so the interface's dipole. Melting eight pairs again in r²SCAN moved their mean barriers by up to 0.7 eV, and the standard errors leave that out.", "A stack has a gap if r²SCAN gives it over 0.3 eV at its one k-point. The others are averaged in, and the mean is unsound if they are the majority.", "By our own rule, a cell is partly crystallised if its cations' strongest Bragg peak is over half a perfect crystal's. Glassy ones have 0.15 to 0.4 of it, and some lie between.", "The hybrid's gaps of these glasses can miss those of real films by about 2 eV either way. Silica's is 9.9 eV against a measured 8.9 (Afanas'ev and Stesmans, 2000)."], "this_stack": {"electron_barrier_ev": 0.663, "hole_barrier_ev": 2.564, "r2scan_gap_at_one_k_point_ev": 2.344}, "mean_of_all_stacks": {"electron_barrier_ev": 0.975, "hole_barrier_ev": 2.251, "percent_with_a_gap": 100.0}, "partly_crystallised": false, "strongest_bragg_peak_of_the_cations": 0.295, "mean_atom_of_the_channel_faces": {"bonds_to_insulator_anions": 2.0, "bonds_to_insulator_cations": 0.0, "bonds_along_the_face": 0.0, "share_with_under_four_bonds": 0.0}, "largest_force_left_ev_angstrom": 0.606, "quench_ps": 13.8, "structure_from_learned_potential": {"lattice_angstrom": [[10.9, 0.0, 0.0], [0.0, 10.9, 0.0], [0.0, 0.0, 32.65]], "sites_fractional": [["Ga", 0.0033, 0.997, 0.4127], ["Ga", 0.2936, 0.2758, 0.4332], ["Ga", 0.0351, 0.5133, 0.4185], ["Ga", 0.2548, 0.7385, 0.4129], ["Ga", 0.5327, 0.0294, 0.4209], ["Ga", 0.7294, 0.2488, 0.415], ["Ga", 0.4977, 0.4943, 0.4151], ["Ga", 0.7899, 0.7749, 0.4152], ["P", 0.141, 0.365, 0.3819], ["P", 0.3801, 0.1312, 0.3822], ["P", 0.1353, 0.8768, 0.3737], ["P", 0.383, 0.6231, 0.3727], ["P", 0.6221, 0.3769, 0.3726], ["P", 0.8752, 0.1312, 0.3758], ["P", 0.631, 0.8772, 0.3788], ["P", 0.8848, 0.6199, 0.3771], ["Ga", 0.005, 0.2532, 0.3357], ["Ga", 0.2567, 0.0069, 0.3348], ["Ga", 0.0037, 0.751, 0.3338], ["Ga", 0.25, 0.4963, 0.3347], ["Ga", 0.4972, 0.2488, 0.3337], ["Ga", 0.7525, 0.003, 0.3342], ["Ga", 0.5056, 0.7545, 0.334], ["Ga", 0.7536, 0.503, 0.334], ["P", 0.125, 0.125, 0.2921], ["P", 0.375, 0.375, 0.2921], ["P", 0.125, 0.625, 0.2921], ["P", 0.375, 0.875, 0.2921], ["P", 0.625, 0.125, 0.2921], ["P", 0.875, 0.375, 0.2921], ["P", 0.625, 0.625, 0.2921], ["P", 0.875, 0.875, 0.2921], ["Ga", 0.0, 0.0, 0.2504], ["Ga", 0.25, 0.25, 0.2504], ["Ga", 0.0, 0.5, 0.2504], ["Ga", 0.25, 0.75, 0.2504], ["Ga", 0.5, 0.0, 0.2504], ["Ga", 0.75, 0.25, 0.2504], ["Ga", 0.5, 0.5, 0.2504], ["Ga", 0.75, 0.75, 0.2504], ["P", 0.125, 0.375, 0.2087], ["P", 0.375, 0.125, 0.2087], ["P", 0.125, 0.875, 0.2087], ["P", 0.375, 0.625, 0.2087], ["P", 0.625, 0.375, 0.2087], ["P", 0.875, 0.125, 0.2087], ["P", 0.625, 0.875, 0.2087], ["P", 0.875, 0.625, 0.2087], ["Ga", 0.0, 0.25, 0.1669], ["Ga", 0.25, 0.0, 0.1669], ["Ga", 0.0, 0.75, 0.1669], ["Ga", 0.25, 0.5, 0.1669], ["Ga", 0.5, 0.25, 0.1669], ["Ga", 0.75, 0.0, 0.1669], ["Ga", 0.5, 0.75, 0.1669], ["Ga", 0.75, 0.5, 0.1669], ["P", 0.125, 0.125, 0.1252], ["P", 0.375, 0.375, 0.1252], ["P", 0.125, 0.625, 0.1252], ["P", 0.375, 0.875, 0.1252], ["P", 0.625, 0.125, 0.1252], ["P", 0.875, 0.375, 0.1252], ["P", 0.625, 0.625, 0.1252], ["P", 0.875, 0.875, 0.1252], ["Ga", 0.001, 0.0013, 0.0822], ["Ga", 0.2524, 0.2449, 0.083], ["Ga", 0.9996, 0.4986, 0.0811], ["Ga", 0.2447, 0.7539, 0.0834], ["Ga", 0.5081, 0.9933, 0.0841], ["Ga", 0.7492, 0.2521, 0.0827], ["Ga", 0.5045, 0.4983, 0.0833], ["Ga", 0.7507, 0.7428, 0.0813], ["P", 0.1218, 0.3639, 0.0398], ["P", 0.3912, 0.1228, 0.0432], ["P", 0.13, 0.8831, 0.0383], ["P", 0.3627, 0.6146, 0.0457], ["P", 0.6387, 0.387, 0.039], ["P", 0.8662, 0.1211, 0.041], ["P", 0.6178, 0.8595, 0.0388], ["P", 0.8721, 0.6176, 0.0353], ["Ga", 0.9832, 0.2519, 0.9987], ["Ga", 0.2944, 0.9839, 0.9991], ["Ga", 0.9863, 0.7641, 0.0001], ["Ga", 0.2632, 0.4754, 0.0012], ["Ga", 0.5005, 0.2673, 0.0028], ["Ga", 0.7558, 0.9757, 0.0001], ["Ga", 0.4706, 0.7356, 0.0011], ["Ga", 0.7695, 0.4824, 0.9836], ["Y", 0.5004, 0.4457, 0.9292], ["Y", 0.7324, 0.9927, 0.8481], ["O", 0.3176, 0.0174, 0.5404], ["O", 0.473, 0.5501, 0.613], ["O", 0.2954, 0.3252, 0.6967], ["O", 0.4867, 0.9752, 0.4725], ["O", 0.429, 0.161, 0.6341], ["O", 0.1209, 0.1611, 0.5783], ["O", 0.0359, 0.715, 0.9482], ["O", 0.2731, 0.2064, 0.4842], ["Y", 0.7932, 0.1908, 0.9265], ["Y", 0.1476, 0.2589, 0.7474], ["O", 0.0616, 0.5483, 0.6121], ["Y", 0.1679, 0.0932, 0.9116], ["O", 0.3286, 0.7936, 0.4594], ["O", 0.136, 0.6402, 0.4353], ["Y", 0.3464, 0.8908, 0.847], ["O", 0.3887, 0.3794, 0.9818], ["O", 0.679, 0.4921, 0.5361], ["O", 0.3945, 0.2151, 0.7727], ["O", 0.0761, 0.6386, 0.747], ["Y", 0.8687, 0.2747, 0.6722], ["O", 0.8822, 0.8841, 0.9773], ["O", 0.7879, 0.7793, 0.8861], ["O", 0.6606, 0.8677, 0.5309], ["O", 0.8269, 0.0706, 0.6549], ["O", 0.9384, 0.9245, 0.7302], ["Y", 0.3295, 0.2102, 0.55], ["O", 0.9947, 0.3447, 0.7764], ["O", 0.6065, 0.6284, 0.8456], ["O", 0.5779, 0.565, 0.4587], ["Y", 0.0628, 0.5826, 0.6812], ["O", 0.8868, 0.6315, 0.8103], ["O", 0.6033, 0.0515, 0.7102], ["O", 0.9562, 0.9081, 0.5882], ["O", 0.2138, 0.5277, 0.9507], ["O", 0.3447, 0.0887, 0.8698], ["Y", 0.9685, 0.2179, 0.829], ["O", 0.1398, 0.266, 0.8768], ["O", 0.971, 0.7489, 0.665], ["Y", 0.222, 0.1865, 0.6466], ["Y", 0.7051, 0.5502, 0.6783], ["O", 0.8498, 0.0652, 0.5121], ["O", 0.923, 0.4094, 0.864], ["O", 0.9101, 0.3072, 0.5368], ["O", 0.2141, 0.5068, 0.5393], ["Y", 0.1226, 0.6457, 0.5025], ["O", 0.0814, 0.0836, 0.4526], ["O", 0.9015, 0.8849, 0.4377], ["Y", 0.441, 0.0318, 0.7476], ["O", 0.881, 0.3615, 0.9675], ["O", 0.887, 0.4712, 0.6874], ["O", 0.8021, 0.3398, 0.4549], ["Y", 0.5381, 0.7706, 0.4822], ["O", 0.7068, 0.5164, 0.9307], ["O", 0.6955, 0.1256, 0.5787], ["Y", 0.0515, 0.517, 0.8052], ["O", 0.2479, 0.7506, 0.8112], ["Y", 0.7766, 0.0227, 0.7463], ["Y", 0.8996, 0.1073, 0.58], ["Y", 0.5765, 0.7186, 0.5867], ["O", 0.474, 0.8913, 0.7926], ["O", 0.6899, 0.0401, 0.9536], ["Y", 0.89, 0.7409, 0.7543], ["O", 0.3964, 0.4021, 0.4489], ["O", 0.4701, 0.6651, 0.5318], ["O", 0.2543, 0.7704, 0.5929], ["Y", 0.0674, 0.3749, 0.5751], ["Y", 0.5946, 0.7237, 0.7844], ["O", 0.3527, 0.8372, 0.976], ["Y", 0.4655, 0.3672, 0.6461], ["Y", 0.9461, 0.8672, 0.9133], ["O", 0.7437, 0.8712, 0.7878], ["O", 0.5442, 0.4469, 0.7011], ["Y", 0.9507, 0.2297, 0.4795], ["O", 0.143, 0.1524, 0.8016], ["O", 0.6624, 0.1581, 0.8785], ["Y", 0.271, 0.7247, 0.7476], ["Y", 0.9917, 0.9533, 0.6684], ["O", 0.3175, 0.0803, 0.9537], ["O", 0.0205, 0.1737, 0.9509], ["Y", 0.7953, 0.5753, 0.8652], ["Y", 0.2583, 0.9839, 0.4784], ["Y", 0.2753, 0.5758, 0.6005], ["O", 0.9313, 0.6677, 0.5301], ["O", 0.7401, 0.6523, 0.6185], ["Y", 0.6049, 0.0553, 0.6404], ["O", 0.5168, 0.285, 0.542], ["O", 0.9018, 0.0537, 0.8833], ["Y", 0.4879, 0.4734, 0.5124], ["O", 0.9996, 0.4777, 0.4727], ["O", 0.1538, 0.894, 0.8986], ["Y", 0.6374, 0.0639, 0.5155], ["O", 0.7144, 0.6738, 0.7313], ["O", 0.2658, 0.3506, 0.6056], ["O", 0.9146, 0.2939, 0.612], ["O", 0.5032, 0.6435, 0.9553], ["Y", 0.9224, 0.7007, 0.6002], ["O", 0.5203, 0.8726, 0.6282], ["O", 0.1514, 0.5536, 0.8652], ["O", 0.6469, 0.1326, 0.4454], ["Y", 0.7151, 0.3345, 0.5751], ["Y", 0.8008, 0.5325, 0.4869], ["Y", 0.0792, 0.426, 0.9091], ["Y", 0.5828, 0.7427, 0.9022], ["Y", 0.3391, 0.5757, 0.8376], ["O", 0.0554, 0.1854, 0.6892], ["Y", 0.507, 0.09, 0.9158], ["O", 0.3232, 0.899, 0.7173], ["O", 0.4266, 0.6052, 0.7706], ["O", 0.7519, 0.7279, 0.4682], ["Y", 0.1623, 0.9346, 0.5727], ["Y", 0.4101, 0.406, 0.7464], ["O", 0.3809, 0.7223, 0.8835], ["Y", 0.2332, 0.7229, 0.9308], ["O", 0.5734, 0.2619, 0.9501], ["O", 0.2568, 0.6575, 0.6754], ["O", 0.2453, 0.4235, 0.7905], ["O", 0.4078, 0.4079, 0.8711], ["Y", 0.3043, 0.2552, 0.8348], ["O", 0.5467, 0.9223, 0.8795], ["O", 0.1834, 0.9815, 0.6417], ["O", 0.672, 0.3393, 0.6397], ["Y", 0.3295, 0.8405, 0.6528], ["O", 0.1058, 0.8605, 0.5104], ["O", 0.8112, 0.1209, 0.8005], ["Y", 0.8833, 0.8596, 0.5056]]}, "structure_after_r2scan": {"lattice_angstrom": [[10.9, 0.0, 0.0], [0.0, 10.9, 0.0], [0.0, 0.0, 32.65]], "sites_fractional": [["Ga", 0.9926, 0.9985, 0.4149], ["Ga", 0.2869, 0.2802, 0.4311], ["Ga", 0.0332, 0.519, 0.4205], ["Ga", 0.2511, 0.7448, 0.4133], ["Ga", 0.5303, 0.0333, 0.4222], ["Ga", 0.737, 0.2472, 0.4172], ["Ga", 0.4872, 0.4975, 0.4173], ["Ga", 0.7854, 0.7695, 0.4177], ["P", 0.1366, 0.3698, 0.3821], ["P", 0.3793, 0.1332, 0.3822], ["P", 0.1291, 0.8813, 0.3748], ["P", 0.3777, 0.6253, 0.3729], ["P", 0.6221, 0.3797, 0.3763], ["P", 0.8721, 0.1304, 0.3752], ["P", 0.6281, 0.8765, 0.3805], ["P", 0.8841, 0.6215, 0.3776], ["Ga", 0.0042, 0.253, 0.3359], ["Ga", 0.2555, 0.0066, 0.3352], ["Ga", 0.0031, 0.7513, 0.3342], ["Ga", 0.2486, 0.4969, 0.3346], ["Ga", 0.5, 0.2516, 0.3349], ["Ga", 0.75, 0.0005, 0.3346], ["Ga", 0.5044, 0.7539, 0.3345], ["Ga", 0.7521, 0.5019, 0.3348], ["P", 0.125, 0.125, 0.2921], ["P", 0.375, 0.375, 0.2921], ["P", 0.125, 0.625, 0.2921], ["P", 0.375, 0.875, 0.2921], ["P", 0.625, 0.125, 0.2921], ["P", 0.875, 0.375, 0.2921], ["P", 0.625, 0.625, 0.2921], ["P", 0.875, 0.875, 0.2921], ["Ga", 0.0, 0.0, 0.2504], ["Ga", 0.25, 0.25, 0.2504], ["Ga", 0.0, 0.5, 0.2504], ["Ga", 0.25, 0.75, 0.2504], ["Ga", 0.5, 0.0, 0.2504], ["Ga", 0.75, 0.25, 0.2504], ["Ga", 0.5, 0.5, 0.2504], ["Ga", 0.75, 0.75, 0.2504], ["P", 0.125, 0.375, 0.2087], ["P", 0.375, 0.125, 0.2087], ["P", 0.125, 0.875, 0.2087], ["P", 0.375, 0.625, 0.2087], ["P", 0.625, 0.375, 0.2087], ["P", 0.875, 0.125, 0.2087], ["P", 0.625, 0.875, 0.2087], ["P", 0.875, 0.625, 0.2087], ["Ga", 0.0, 0.25, 0.1669], ["Ga", 0.25, 0.0, 0.1669], ["Ga", 0.0, 0.75, 0.1669], ["Ga", 0.25, 0.5, 0.1669], ["Ga", 0.5, 0.25, 0.1669], ["Ga", 0.75, 0.0, 0.1669], ["Ga", 0.5, 0.75, 0.1669], ["Ga", 0.75, 0.5, 0.1669], ["P", 0.125, 0.125, 0.1252], ["P", 0.375, 0.375, 0.1252], ["P", 0.125, 0.625, 0.1252], ["P", 0.375, 0.875, 0.1252], ["P", 0.625, 0.125, 0.1252], ["P", 0.875, 0.375, 0.1252], ["P", 0.625, 0.625, 0.1252], ["P", 0.875, 0.875, 0.1252], ["Ga", 0.9987, 0.0011, 0.0814], ["Ga", 0.2521, 0.2445, 0.0831], ["Ga", 0.0004, 0.4971, 0.0812], ["Ga", 0.2431, 0.7559, 0.0831], ["Ga", 0.5054, 0.9952, 0.0837], ["Ga", 0.7465, 0.254, 0.0833], ["Ga", 0.5039, 0.5, 0.0834], ["Ga", 0.7492, 0.7436, 0.0809], ["P", 0.1206, 0.3604, 0.04], ["P", 0.3875, 0.1234, 0.0421], ["P", 0.127, 0.8818, 0.0368], ["P", 0.3628, 0.6168, 0.0461], ["P", 0.6367, 0.3881, 0.0392], ["P", 0.8579, 0.1206, 0.0419], ["P", 0.6107, 0.8577, 0.039], ["P", 0.8722, 0.6159, 0.0357], ["Ga", 0.9794, 0.2456, 0.9998], ["Ga", 0.2894, 0.9851, 0.9971], ["Ga", 0.9797, 0.7625, 0.9984], ["Ga", 0.2606, 0.4796, 0.0029], ["Ga", 0.4935, 0.2729, 0.0032], ["Ga", 0.7443, 0.9768, 0.0004], ["Ga", 0.4622, 0.7374, 0.9991], ["Ga", 0.7718, 0.4817, 0.9846], ["Y", 0.5053, 0.4549, 0.9295], ["Y", 0.7229, 0.0142, 0.8486], ["O", 0.2965, 0.0369, 0.543], ["O", 0.4506, 0.5715, 0.6139], ["O", 0.2322, 0.3754, 0.7007], ["O", 0.4809, 0.9838, 0.4746], ["O", 0.4114, 0.1778, 0.6536], ["O", 0.0728, 0.1829, 0.5586], ["O", 0.0131, 0.7194, 0.9439], ["O", 0.2597, 0.2108, 0.4817], ["Y", 0.7776, 0.1953, 0.9306], ["Y", 0.1191, 0.2803, 0.7525], ["O", 0.0489, 0.558, 0.6168], ["Y", 0.1532, 0.1095, 0.9122], ["O", 0.3246, 0.8068, 0.4589], ["O", 0.1366, 0.6447, 0.4372], ["Y", 0.3178, 0.909, 0.8466], ["O", 0.3869, 0.3886, 0.9809], ["O", 0.653, 0.5027, 0.537], ["O", 0.3503, 0.2374, 0.7683], ["O", 0.0635, 0.661, 0.7494], ["Y", 0.852, 0.2882, 0.6736], ["O", 0.8729, 0.8851, 0.9803], ["O", 0.7702, 0.8057, 0.8878], ["O", 0.6592, 0.8713, 0.5313], ["O", 0.8067, 0.0807, 0.6564], ["O", 0.9197, 0.9387, 0.7324], ["Y", 0.2907, 0.2319, 0.5474], ["O", 0.9819, 0.3828, 0.7823], ["O", 0.5898, 0.6523, 0.8466], ["O", 0.5488, 0.5806, 0.4611], ["Y", 0.0564, 0.5892, 0.6866], ["O", 0.8791, 0.6662, 0.8137], ["O", 0.5885, 0.0621, 0.7132], ["O", 0.9377, 0.9157, 0.5921], ["O", 0.1968, 0.546, 0.9569], ["O", 0.3269, 0.1094, 0.8688], ["Y", 0.9458, 0.2541, 0.8336], ["O", 0.1241, 0.2935, 0.8839], ["O", 0.9586, 0.7594, 0.6695], ["Y", 0.207, 0.2096, 0.6569], ["Y", 0.6858, 0.5602, 0.6805], ["O", 0.8411, 0.0701, 0.5166], ["O", 0.919, 0.4513, 0.8655], ["O", 0.8736, 0.358, 0.5378], ["O", 0.2112, 0.5142, 0.5424], ["Y", 0.1147, 0.6516, 0.5041], ["O", 0.0684, 0.0826, 0.4558], ["O", 0.8893, 0.8876, 0.4401], ["Y", 0.4152, 0.0568, 0.745], ["O", 0.8866, 0.362, 0.9677], ["O", 0.8703, 0.483, 0.6889], ["O", 0.8167, 0.3315, 0.4573], ["Y", 0.5305, 0.7757, 0.4821], ["O", 0.7098, 0.5135, 0.9321], ["O", 0.6717, 0.1391, 0.5788], ["Y", 0.0494, 0.5567, 0.8116], ["O", 0.2191, 0.7568, 0.8137], ["Y", 0.7622, 0.0428, 0.748], ["Y", 0.8746, 0.1089, 0.5843], ["Y", 0.5597, 0.733, 0.5889], ["O", 0.425, 0.8975, 0.7863], ["O", 0.6789, 0.0328, 0.9517], ["Y", 0.8747, 0.7545, 0.7541], ["O", 0.3886, 0.4017, 0.4507], ["O", 0.4531, 0.6872, 0.5341], ["O", 0.2243, 0.7856, 0.595], ["Y", 0.0407, 0.3902, 0.5766], ["Y", 0.575, 0.7461, 0.7845], ["O", 0.3481, 0.8402, 0.9734], ["Y", 0.4571, 0.379, 0.6395], ["Y", 0.9305, 0.8915, 0.9159], ["O", 0.7172, 0.8949, 0.7885], ["O", 0.5139, 0.4594, 0.6976], ["Y", 0.957, 0.2248, 0.4901], ["O", 0.1151, 0.1809, 0.8087], ["O", 0.6527, 0.1772, 0.8798], ["Y", 0.2586, 0.7597, 0.7504], ["Y", 0.9758, 0.9665, 0.6709], ["O", 0.3078, 0.0863, 0.9524], ["O", 0.0029, 0.1476, 0.9552], ["Y", 0.7827, 0.6057, 0.867], ["Y", 0.2494, 0.9915, 0.4792], ["Y", 0.2533, 0.5943, 0.6037], ["O", 0.9267, 0.6699, 0.5356], ["O", 0.7224, 0.6639, 0.6216], ["Y", 0.5862, 0.0693, 0.6449], ["O", 0.4743, 0.3249, 0.5594], ["O", 0.8882, 0.0752, 0.884], ["Y", 0.4608, 0.4939, 0.5169], ["O", 0.0027, 0.4904, 0.4757], ["O", 0.1381, 0.9102, 0.8981], ["Y", 0.6332, 0.0625, 0.5155], ["O", 0.6951, 0.6837, 0.7337], ["O", 0.2332, 0.3421, 0.608], ["O", 0.9062, 0.2931, 0.6139], ["O", 0.5036, 0.6509, 0.9528], ["Y", 0.9094, 0.7095, 0.6053], ["O", 0.4989, 0.8908, 0.6296], ["O", 0.1533, 0.5842, 0.8737], ["O", 0.6465, 0.1341, 0.447], ["Y", 0.6951, 0.3486, 0.5753], ["Y", 0.8044, 0.5201, 0.4935], ["Y", 0.0615, 0.4566, 0.9145], ["Y", 0.5641, 0.7736, 0.9018], ["Y", 0.3386, 0.593, 0.8388], ["O", 0.0297, 0.1944, 0.6953], ["Y", 0.4903, 0.1069, 0.9133], ["O", 0.2867, 0.9378, 0.7146], ["O", 0.4089, 0.6271, 0.7705], ["O", 0.752, 0.717, 0.4705], ["Y", 0.1379, 0.9487, 0.5711], ["Y", 0.3756, 0.4343, 0.7435], ["O", 0.3685, 0.7485, 0.8826], ["Y", 0.212, 0.7281, 0.9264], ["O", 0.5705, 0.2643, 0.9516], ["O", 0.2418, 0.6856, 0.6786], ["O", 0.2345, 0.4505, 0.7972], ["O", 0.4017, 0.4236, 0.8727], ["Y", 0.2813, 0.2814, 0.8374], ["O", 0.5292, 0.947, 0.8736], ["O", 0.1576, 0.013, 0.6383], ["O", 0.6616, 0.3543, 0.6411], ["Y", 0.3043, 0.8663, 0.6523], ["O", 0.0936, 0.8638, 0.511], ["O", 0.7996, 0.1449, 0.8015], ["Y", 0.871, 0.8563, 0.5075]]}, "definitions": "The barrier for holes is the channel's valence edge less the insulator's, and that for electrons is the insulator's conduction edge less the channel's. By our own rule, the glass's valence edge passes over one filled level for every 20 anions, which in oxides usually puts it 0.2 to 0.7 eV under the highest, and with nitrogen can put it further. Its conduction edge passes over up to as many empty levels that are spread over fewer than ten atoms.", "run_times": ["r²SCAN and HSE06 on the channel's crystal in our DFT code (8 atoms): 15 s on 16 vCPUs (AMD EPYC).", "melt, quench and vibrations of the glass with PET-MAD, 6 runs (100 atoms): 794 to 1,457 s each on 4 vCPUs (AMD EPYC, Intel Xeon).", "r²SCAN relaxation of the glass in our DFT code, 6 runs (100 atoms): 71 to 793 s each on 16 vCPUs (AMD EPYC, Intel Xeon).", "levels of the glass in our DFT code, once with HSE06 and twice with dielectric-dependent PBE0, 6 runs (100 atoms): 268 to 374 s each on 16 vCPUs (AMD EPYC, Intel Xeon).", "melt and quench of the insulator on the channel with PET-MAD, 10 runs (215 atoms): 525 to 1,135 s each on 16 vCPUs (AMD EPYC, Intel Xeon).", "r²SCAN relaxation of the stack in our DFT code, 10 runs (215 atoms): 149 to 387 s each on 16 vCPUs (AMD EPYC, Intel Xeon)."]}